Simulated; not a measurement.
{"formula": "Na2CrBr4", "space_group": "C2/m", "property": "magnetic ground state among collinear orders", "method": {"name": "r²SCAN+U+rVV10 (U = 1 eV on Cr)", "program": "dft", "known_error": "On oxides and halides with a U in our tests, it told rightly whether a magnet has a net moment or is an antiferromagnet in 158 of 184, missed measured ordered moments by 0.3 μB on average, and gave an order to 10 of 11 that really have none. Its competing phases and elements may have used any of our builds. Put on one zero, their energies agreed within 0.13 meV per atom in nine of ten, but about one magnetic run in fifty ended in another state."}, "notes": ["The moments are spins alone, and a site's is that within a sphere whose radius is about 0.4 of its atom's shortest bond.", "A label such as Br2 counts that element's sites, in the structure's order.", "In our tests on five chlorides and bromides, the gap in r²SCAN with a U was up to 1.5 eV too narrow."], "caution": "Some of these results are doubtful; see the notes after them.", "values": {"magnetic_order": "antiferromagnetic", "kind_of_order_is_decided_in_this_method": true, "net_moment_μB_per_formula_unit": 0.0, "site_moments_μB": {"Cr": [3.59, -3.59], "Br2": [0.04, -0.04]}, "list_of_orders": [{"order": "the ground state's order (spins opposed in all of the Cr–Cr pairs at 4.08 Å and all at 7.06 Å)", "energy_meV_per_magnetic_atom": -3.3}, {"order": "spins opposed in all of the Cr–Cr pairs at 4.08 Å and half at 7.06 Å", "energy_meV_per_magnetic_atom": -3.1}, {"order": "spins opposed in all of the Cr–Cr pairs at 4.08 Å and none at 7.06 Å", "energy_meV_per_magnetic_atom": -3.0}, {"order": "parallel spins", "energy_meV_per_magnetic_atom": 0}]}, "structure": {"cell": {"a": 8.295, "b": 11.419, "c": 4.084, "beta": 90.61}, "sites": [["Na", "4e", 0.25, 0.25, 0], ["Cr", "2c", 0, 0, 0.5], ["Br", "4h", 0, 0.2268, 0.5], ["Br", "4i", 0.2304, 0, 0.9241]], "relaxed_in": "r²SCAN+U+rVV10 (U = 1 eV on Cr)", "starting_structure": "a calculated one, made by putting other elements into a structure from the Materials Project or the Crystallography Open Database and relaxing it with the learned potential PET-OMat"}, "ground_state": {"method": "r²SCAN+U+rVV10", "program": "dft", "energy_above_hull_meV_per_atom": 16}, "notes_on_the_results": {"notes": ["By their coarse meshes of k-points, the list's energies can be several meV off.", "Spins are opposed in all of the Cr–Cr pairs at 4.08 Å.", "This is the lowest state found from six collinear starts. The list's distances and energies, per Cr, are from rougher runs with fewer k-points, on the structure relaxed from parallel spins. With the full k-points, and relaxed only where that promised a gain, this state lies 3.3 meV per Cr below parallel spins. Relaxing this order promised next to no gain, so its structure is the one to which the parallel start relaxed. The list leaves out further states, from +0.4 up.", "The electrons with a U may settle in several states, and this is the lowest that a search found in this cell."]}}